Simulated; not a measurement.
{"formula": "La2In2Ge", "space_group": "Cmcm", "property": "electric field gradients and quadrupole couplings", "method": {"name": "r²SCAN", "program": "dft", "known_error": "In our tests on 74 crystals, none a known magnet or with a U, 83 quadrupole couplings lay typically 10% from the measured ones, but small ones can be far off, and in four salts with nearly degenerate d orbitals Fe's Mössbauer splittings were mostly 1.6 to 3 times too large."}, "notes": ["The gradients are for atoms at rest. Vzz is the tensor's principal value of largest size. A coupling is the size of eQVzz/h, for the isotope's tabulated quadrupole moment Q (Stone, IAEA, INDC(NDS)-0833, 2021). A site's number counts its element's sites in the structure's order.", "Spin–orbit coupling is left out, which can move the gradients at and beside In. In our tests it moved some heavy elements' by next to nothing, and Bi's in Bi₂Se₃ by over half.", "The gradients are those of the magnetic state, whose order, uneven filling of the orbitals or slight distortion can give a site a gradient or an asymmetry that the structure's symmetry forbids. Where it makes a site's atoms differ, the largest is given. An NQR line leaves out the hyperfine field of that order, which would split it."], "caution": "Some of these results are doubtful; see the notes after them.", "values": {"sites": {"La1": {"Vzz_1e21_V_per_m2": -5.56, "asymmetry": 0.6, "isotope": "139La", "quadrupole_coupling_size_MHz": 27.7, "highest_NQR_line_MHz": 5.7}, "La2": {"Vzz_1e21_V_per_m2": 1.56, "asymmetry": 0.56, "isotope": "139La", "quadrupole_coupling_size_MHz": 7.75, "highest_NQR_line_MHz": 1.61}, "In1": {"Vzz_1e21_V_per_m2": -9.07, "asymmetry": 0.45, "Vzz_axis": "along c", "isotope": "115In", "quadrupole_coupling_size_MHz": 169, "highest_NQR_line_MHz": 27.7}, "In2": {"Vzz_1e21_V_per_m2": 4.57, "asymmetry": 0.52, "Vzz_axis": "along a", "isotope": "115In", "quadrupole_coupling_size_MHz": 85.2, "highest_NQR_line_MHz": 13.9}, "Ge": {"Vzz_1e21_V_per_m2": -6.08, "asymmetry": 0.37, "isotope": "73Ge", "quadrupole_coupling_size_MHz": 28.8, "highest_NQR_line_MHz": 4.75}}}, "structure": {"cell": {"a": 4.263, "b": 28.353, "c": 4.756}, "sites": [["La", "4c", 0, 0.0773, 0.25], ["La", "4c", 0, 0.7057, 0.25], ["In", "4c", 0, 0.3771, 0.25], ["In", "4c", 0, 0.4753, 0.25], ["Ge", "4c", 0, 0.8176, 0.25]], "relaxed_in": "r²SCAN", "starting_structure": "a calculated one from the Open Quantum Materials Database"}, "ground_state": {"method": "r²SCAN", "program": "dft", "energy_above_hull_meV_per_atom": 35, "magnetic_order": "ferromagnetic"}, "notes_on_the_results": {"notes": ["By Löwdin's projections, In1's p orbital along the axis of Vzz holds 0.89 electrons, and the two across it 0.68 each on average; In2's p orbital along the axis of Vzz holds 0.79 electrons, and the two across it 0.75 each on average. These counts move charge from anions to cations, so they compare only between sites with like neighbours, and to about 0.03 electron. In our tests such counts followed large changes of a gradient, but not always those of about 10%.", "At La1, La2 and Ge, a coarser mesh of k-points may change the gradient by up to a quarter, or by 0.04 × 10²¹ V/m² where it is small.", "The remaining notes are on the crystal's structure and ground state.", "DFT often gives a metal weak moments that the real one lacks, so this one's may not be real."]}, "run_times": {"this_property": ["r²SCAN single point with electric field gradients, 2 runs (10 atoms, spin-polarised): 82 s (630 k-points) and 2.5 min (1,440 k-points) on 16 vCPUs (AMD EPYC).", "r²SCAN single point (10 atoms, 432 k-points, spin-polarised): 70 s on 16 vCPUs (AMD EPYC).", "Together these used 81 vCPU-minutes."]}}